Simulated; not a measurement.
{"film": "amorphous Na₂Si₂O₅", "gas": "O₂", "method": "Plane-wave PAW DFT in VASP 6.6.1, at Γ, in fixed periodic cells with one neutral molecule or atom of the gas. The learned potential PET-MAD-S 1.6, with D3, proposed the sites and paths, and chose the optimiser's steps. It knows no spin, so it was shown N₂ in place of O₂. The search can therefore miss places where O₂ takes an electron from the film or reacts with it. Any structure here was then relaxed on r²SCAN+rVV10's own forces, with a cutoff of 400 eV and VASP's standard PAW datasets for most non-metals. Those settings also gave the vibrations, and leave multiple bonds such as N₂'s about 1% too long. Energies are single points at those structures, with more accurate datasets and a cutoff of 600 eV, in r²SCAN+rVV10, rev-vdW-DF2, PBE0-D3(BJ) and r²SCAN. The last lacks long-range dispersion, and any of them may prefer another site or path than the first's. O₂ is held in its triplet. Energies have no zero-point or thermal term, unless they say so.", "cells": "The film is modelled by 6 periodic cells, with no surface, which were chosen from 8 for a low energy, a wide gap and few dangling bonds. First the learned potential PET-MAD-S 1.6 quenched them from the melt at a median of about 70 K/ps, with springs to keep hot anions from pairing. r²SCAN, in an earlier build of our DFT code, then aged each by keeping whichever of over 100 local disturbances lowered it, and r²SCAN+rVV10 relaxed it to zero stress. This case tried 5 of them, with their atoms relaxed again in VASP.", "check_against_measurements": "This case has no verdict of its own. r²SCAN+rVV10's medians, with zero-point energy, were compared with measurements by marks that were set beforehand. Plain, melt-quenched amorphous SiO₂ passes, against silica glass. For He, Ne, H₂, O₂, Ar and N₂ the barriers to diffusion are off by 0.11 eV (14%) on average, and the permeabilities, at 200 to 1,000 °C, by a factor of 5. With Kr too, the permeabilities' activation energies are off by 0.16 eV (19%). Ar's barriers are too high, and O₂'s and N₂'s too low. SiO₂ of ordinary density that was built by bond switching is too open: its permeabilities are about 30 times too high, and their activation energies just miss their mark of 25%. A looser set of four barriers to diffusion, whose real films may differ from these cells, is off by 44%, and misses its mark of 35%. He's in amorphous ZrSiO₄ is within 1%, and water's is too low by under 10% in SiO₂ and by about a quarter in porous SiCOH, but H₂'s in hydrogenated carbon is six times too high. Against membranes that probably have pores or defects, with no mark, the activation energies of He and H₂ in SiC:H are six to eight times too high, and in the most methylated SiCOH, He's is about 20% too high and CO₂'s a third of the measured one. So a deposited film may pass a gas far more easily than these cells do.", "known_errors": "These are of the barrier to permeation in r²SCAN+rVV10, with percentages of the values' mean size. A case's cells scatter by 0.42 eV (37%) on average, as a standard deviation, so a median of five is itself rough. In cells of 22 films, nearly all of light elements, eight k-points or single points in a second code (our DFT code) each moved it by under 0.01 eV (under 1%) on average. Relaxing at the final settings moved it by 0.02 eV (1%), mostly through one cell that fell by a fifth. In the learned potential, eight copies of the cell with one molecule lowered it by 0.04 eV (3%) on average, and by up to 0.12 eV, in the 20 that converged. A harder search from another seed gave the same value, to 0.03 eV, in 24 of 28 cells, a lower one in two, a higher one in one, and no path in one. ", "film_alone": {"atoms_in_a_cell": {"Na": 24, "O": 60, "Si": 24}, "density_g_per_cm3": 2.49, "median_gap_at_Γ_eV": {"r²SCAN+rVV10": 4.05, "rev-vdW-DF2": 3.43, "PBE0-D3(BJ)": 6.0, "r²SCAN": 4.17}}, "definitions": "A cell's path is the lowest that was found on which the gas can go on without end, in any one direction, through the periodic film. A window is a narrow place between two voids, and a top is a maximum of the energy along a path. The barrier to permeation is the highest top's energy minus the free gas's, and is negative where the whole path lies below that. The barrier to diffusion is that top's energy minus the cell's lowest site's, for a gas that has come to equilibrium among the sites. The gas has to stay whole, with no new covalent bond, though it may bind to a metal's ion, and H₂O, NH₃, HF and H₂ to any cation. Nothing here includes pinholes, cracks, grain boundaries, pores wider than a cell or transport after a reaction, any of which can carry far more in a real film. The potential searched the windows, dropping any hop in which the gas reacts, and it alone shows that a path joins up. DFT converged those of its tops that could be the highest, and their rivals, and then relaxed to both sides of the highest. A ring is a loop of the film's bonds at that top. The gas is followed in straight lines from the top to the minima on both sides, and may cross the smallest ring well before or after the top, which counts only if that ring is still whole. A larger ring is also named if one was found around the gas at the top. A top's lowest vibration is taken for the one along the path, and is left out. The gas's vibrations are harmonic, with the film held. One whose force constant is negative or under 0.05 eV/Å² is listed as soft, and is raised to that wherever it's used. The film's strain energy is that of its atoms as they stand, with the gas taken away, minus the relaxed film's. Two of the film's atoms count as bonded up to 0.33 Å beyond their covalent radii's sum, but not a metal to a metal, Si or Ge, nor two cations that only share an edge. A bond is listed as broken or made only if their distance also changes by more than 0.5 Å.", "cells_with_a_value": 5, "doubts": ["Some of these results are doubtful; see the notes after them."], "median_barrier_to_permeation_eV": {"r²SCAN+rVV10": 1.2, "rev-vdW-DF2": 1.33, "PBE0-D3(BJ)": 1.57, "r²SCAN": 1.47}, "methods_with_dispersion_agree_on_that": {"on_the_sign": true, "spread_eV": 0.37, "as_a_percent_of_r²SCAN+rVV10's": 31}, "median_barrier_to_diffusion_eV": {"r²SCAN+rVV10": 1.25, "rev-vdW-DF2": 1.12, "PBE0-D3(BJ)": 1.42, "r²SCAN": 1.29}, "r²SCAN+rVV10's_medians_with_the_gas's_zero-point_energy_eV": {"permeation": 1.25, "diffusion": 1.26}, "rough_permeability": {"about": "By transition-state theory at each cell's highest top alone: (kT/h) × (q_top/q_gas) × exp(−E/kT) × L²/(3V) ÷ RT. E is the barrier to permeation with no zero-point energy, L the path's repeat and V the cell's volume. q_top is the partition function of the gas's vibrations there, less the lowest, and q_gas the free ideal gas's in a unit volume, both from the bottoms of their wells. Every method takes r²SCAN+rVV10's vibrations. For a dilute gas, the flux through a film is this times the difference in pressure, divided by the thickness. It leaves out other paths and tops, tunnelling, the film's own motion and any change in the film on heating. It's therefore uncertain by a power of ten at best, and by many where the barrier is high, the film is cold or the cells differ.", "median_log10_of_mol_per_m_s_Pa": {"25 °C": {"r²SCAN+rVV10": -36.6, "rev-vdW-DF2": -38.7, "PBE0-D3(BJ)": -42.9, "r²SCAN": -41.1}, "200 °C": {"r²SCAN+rVV10": -28.8, "rev-vdW-DF2": -30.1, "PBE0-D3(BJ)": -32.8, "r²SCAN": -31.7}, "400 °C": {"r²SCAN+rVV10": -24.8, "rev-vdW-DF2": -25.7, "PBE0-D3(BJ)": -27.6, "r²SCAN": -26.8}}, "r²SCAN+rVV10's_in_each_cell": {"25 °C": [-37.1, -27.9, -36.6, -28.8, -42.2], "200 °C": [-29.1, -23.2, -28.8, -23.7, -32.3], "400 °C": [-24.9, -20.7, -24.8, -21.0, -27.2]}}, "by_cell": {"cell 1": {"search": "The potential tried 70 windows and relaxed 127 hops among 60 sites, in 72,405 force calls. The path repeats after 10.8 Å. DFT was run at 2 of its 16 tops, and at 4 of rival paths.", "highest_top": {"energy_above_the_free_gas_eV": {"r²SCAN+rVV10": 1.23, "rev-vdW-DF2": 1.33, "PBE0-D3(BJ)": 1.65, "r²SCAN": 1.52}, "r²SCAN+rVV10": {"it_is": "a converged saddle", "zero-point_energy_above_the_free_gas's_eV": 0.04, "gas's_wavenumbers_per_cm": [130, 210, 240, 310, 1430], "gas's_bonds_Å": [1.251], "nearest_contacts_Å": "O···O 2.21, O···Na 2.42, O···Na 2.47, O···O 2.58, O···O 2.60, O···O 2.60", "gas's_Bader_charge": -0.25, "gas's_share_of_its_free_spin": 0.89, "from_its_centre_to_the_untouched_film's_nearest_atom_Å": 0.59, "film's_largest_move_Å": "Na 1.96", "film's_strain_energy_eV": 1.11, "film's_bonds_changed": {"broken": {"Na–O": 2}, "made": {"Na–O": 1}}, "gas's_atoms_from_its_centre_Å": "O 0.14 0.00 0.61; O -0.14 0.00 -0.61", "film's_atoms_within_4_Å_of_that_centre": "O 1.75 -1.52 0.65; Na -1.83 1.72 -0.34; Na 2.52 -0.20 -0.80; O 1.60 1.87 -1.08; O -2.50 -0.99 -0.94; O -0.90 2.08 1.77; Na -0.37 -1.89 -2.18; O -2.55 0.10 1.41; O -1.52 -2.28 1.16; Si -2.77 -1.36 0.67; Si -1.82 0.94 2.59; Na 1.19 -0.17 3.11; O -0.72 2.49 -2.25; Si 2.31 2.63 0.17; O 3.05 1.46 1.04; O -0.51 0.20 -3.55; O 1.98 -0.58 -3.09; Si 0.93 2.75 -2.33; Si 1.91 -2.74 1.64; Si -0.83 -3.65 0.62; O 1.22 3.46 1.04; O -0.98 0.24 3.69; Si 0.36 2.98 2.37; O -0.60 -3.75 -0.94; O -2.80 0.99 -2.56; Si -1.50 1.52 -3.37"}}, "barrier_to_diffusion_eV": {"r²SCAN+rVV10": 1.25, "rev-vdW-DF2": 1.12, "PBE0-D3(BJ)": 1.42, "r²SCAN": 1.29}, "the_step_across_that_top_in_r²SCAN+rVV10": {"gas's_move_Å": 0.7, "film's_largest_move_Å": 1.9, "top_above_the_minima_on_its_two_sides,_at_the_relaxations'_settings_eV": [0.28, 0.2]}}, "cell 2": {"search": "The potential tried 74 windows and relaxed 48 hops among 46 sites, in 48,062 force calls. The path repeats after 11.6 Å. DFT was run at 3 of its 7 tops, and at 1 of rival paths.", "highest_top": {"energy_above_the_free_gas_eV": {"r²SCAN+rVV10": 0.71, "rev-vdW-DF2": 0.87, "PBE0-D3(BJ)": 0.99, "r²SCAN": 0.97}, "r²SCAN+rVV10": {"it_is": "a converged saddle", "zero-point_energy_above_the_free_gas's_eV": 0.04, "gas's_wavenumbers_per_cm": [130, 150, 190, 230, 1560], "gas's_bonds_Å": [1.231], "nearest_contacts_Å": "O···Na 2.35, O···O 2.49, O···Na 2.51, O···O 2.59, O···O 2.69, O···O 2.86", "gas's_Bader_charge": -0.12, "gas's_share_of_its_free_spin": 0.95, "from_its_centre_to_the_untouched_film's_nearest_atom_Å": 1.8, "film's_largest_move_Å": "Na 0.74", "film's_strain_energy_eV": 0.54, "film's_bonds_changed": {"broken": {"Na–O": 1}}, "gas's_atoms_from_its_centre_Å": "O 0.14 0.25 -0.54; O -0.14 -0.25 0.54", "film's_atoms_within_4_Å_of_that_centre": "Na 1.99 -1.16 0.93; O 1.44 1.91 0.97; O -2.46 -0.79 -0.19; Na -0.32 2.69 -0.16; O 0.99 -2.79 -0.14; O 0.81 -1.45 -2.52; Si -2.99 0.67 -0.05; O -2.37 1.74 -1.16; Na -1.64 -2.78 0.37; O -2.61 1.52 1.36; O 3.32 0.28 -0.21; Si 0.51 -2.87 -1.65; Si 2.91 1.82 0.38; Na -2.17 -1.43 -2.47; Na -1.38 0.60 3.63; O -0.97 -3.38 -1.90"}}, "barrier_to_diffusion_eV": {"r²SCAN+rVV10": 0.86, "rev-vdW-DF2": 0.89, "PBE0-D3(BJ)": 0.87, "r²SCAN": 0.85}, "the_step_across_that_top_in_r²SCAN+rVV10": {"gas's_move_Å": 5.0, "film's_largest_move_Å": 0.3, "smallest_ring_found_that_the_gas_passes_through": "Na₃Si₃O₆", "top_above_the_minima_on_its_two_sides,_at_the_relaxations'_settings_eV": [0.85, 0.64]}}, "cell 3": {"search": "The potential tried 72 windows and relaxed 85 hops among 60 sites, in 56,862 force calls. The path repeats after 11.2 Å. DFT was run at 1 of its 4 tops, and at 4 of rival paths.", "highest_top": {"energy_above_the_free_gas_eV": {"r²SCAN+rVV10": 1.2, "rev-vdW-DF2": 1.34, "PBE0-D3(BJ)": 1.57, "r²SCAN": 1.47}, "r²SCAN+rVV10": {"it_is": "a converged saddle", "zero-point_energy_above_the_free_gas's_eV": 0.05, "gas's_wavenumbers_per_cm": [180, 210, 260, 270, 1510], "gas's_bonds_Å": [1.238], "nearest_contacts_Å": "O···Na 2.40, O···O 2.44, O···O 2.55, O···O 2.58, O···O 2.62, O···O 2.66", "gas's_Bader_charge": -0.16, "gas's_share_of_its_free_spin": 0.94, "from_its_centre_to_the_untouched_film's_nearest_atom_Å": 1.99, "film's_largest_move_Å": "Na 1.82", "film's_strain_energy_eV": 0.66, "part_of_that_which_stays_once_the_film_is_relaxed_without_the_gas_eV": 0.2, "film's_bonds_changed": {"broken": {"Na–O": 6}, "made": {"Na–O": 2}}, "gas's_atoms_from_its_centre_Å": "O 0.25 -0.13 -0.55; O -0.25 0.13 0.55", "film's_atoms_within_4_Å_of_that_centre": "Na 0.04 -2.25 0.73; O -0.33 2.48 -0.44; O 1.56 -0.80 1.90; O -1.78 -1.82 -0.91; O -1.76 0.69 -2.02; O 2.78 0.36 -0.40; Si 2.57 -0.95 0.69; Si -2.57 -0.48 -1.14; O -3.02 0.35 0.22; Si -1.26 2.22 -1.73; Si 0.43 2.95 0.97; O 2.33 -2.16 -0.32; O 1.96 2.29 1.08; O -0.34 2.66 2.31; Si 3.02 1.91 -0.09; Na -0.71 -2.28 -2.82; Na 2.80 -0.98 -2.21; O -2.70 -1.33 2.25; Na -1.06 0.93 3.52; Si -3.65 -0.17 1.62"}}, "barrier_to_diffusion_eV": {"r²SCAN+rVV10": 1.33, "rev-vdW-DF2": 1.3, "PBE0-D3(BJ)": 1.51, "r²SCAN": 1.36}, "the_step_across_that_top_in_r²SCAN+rVV10": {"gas's_move_Å": 8.0, "film's_largest_move_Å": 0.4, "smallest_ring_found_that_the_gas_passes_through": "NaSi₅O₆", "top_above_the_minima_on_its_two_sides,_at_the_relaxations'_settings_eV": [1.14, 1.11]}}, "cell 4": {"search": "The potential tried 71 windows and relaxed 12 hops among 29 sites, in 20,585 force calls. The path repeats after 10.7 Å. DFT was run at 3 of its 5 tops, and at 3 of rival paths.", "highest_top": {"energy_above_the_free_gas_eV": {"r²SCAN+rVV10": 0.77, "rev-vdW-DF2": 0.83, "PBE0-D3(BJ)": 0.91, "r²SCAN": 1.01}, "r²SCAN+rVV10": {"it_is": "a converged saddle", "zero-point_energy_above_the_free_gas's_eV": 0.04, "gas's_wavenumbers_per_cm": [120, 140, 170, 210, 1620], "gas's_bonds_Å": [1.224], "nearest_contacts_Å": "O···O 2.56, O···O 2.68, O···Na 2.69, O···O 2.72, O···O 2.76, O···Si 2.92", "gas's_Bader_charge": -0.07, "gas's_share_of_its_free_spin": 0.97, "from_its_centre_to_the_untouched_film's_nearest_atom_Å": 1.42, "film's_largest_move_Å": "Na 1.77", "film's_strain_energy_eV": 0.81, "film's_bonds_changed": {"broken": {"Na–O": 3}, "made": {"Na–O": 2}}, "gas's_atoms_from_its_centre_Å": "O 0.46 0.33 0.24; O -0.46 -0.33 -0.24", "film's_atoms_within_4_Å_of_that_centre": "O -1.82 1.43 1.02; O -0.26 -1.37 2.26; O 1.06 -0.94 -2.37; Na 0.10 1.08 -2.74; Si 2.44 -0.57 -1.70; O 2.62 1.02 -1.32; O 2.93 -1.24 -0.27; Na 2.95 0.53 1.23; Na -0.90 -3.17 0.58; Na -0.87 3.29 0.33; O -1.44 2.56 -1.77; O 1.24 -3.26 0.36; Si -1.85 -1.45 2.70; Si 2.57 -2.52 0.71; Na -3.23 1.61 -0.73; O -2.70 -2.06 1.52; Si 1.08 -1.61 3.18; O 2.42 -1.77 2.21; Si -2.89 1.08 2.09; Na 0.79 -3.21 -1.92; O -2.32 0.02 3.25"}}, "barrier_to_diffusion_eV": {"r²SCAN+rVV10": 1.08, "rev-vdW-DF2": 1.1, "PBE0-D3(BJ)": 1.08, "r²SCAN": 1.12}, "the_step_across_that_top_in_r²SCAN+rVV10": {"gas's_move_Å": 6.2, "film's_largest_move_Å": 0.2, "smallest_ring_found_that_the_gas_passes_through": "Na₄Si₂O₆", "top_above_the_minima_on_its_two_sides,_at_the_relaxations'_settings_eV": [1.09, 0.95]}}, "cell 5": {"search": "The potential tried 72 windows and relaxed 111 hops among 65 sites, in 72,697 force calls. The path repeats after 16.0 Å. DFT was run at 2 of its 10 tops, and at 8 of rival paths.", "highest_top": {"energy_above_the_free_gas_eV": {"r²SCAN+rVV10": 1.53, "rev-vdW-DF2": 1.75, "PBE0-D3(BJ)": 1.86, "r²SCAN": 1.81}, "r²SCAN+rVV10": {"it_is": "a converged saddle", "zero-point_energy_above_the_free_gas's_eV": 0.06, "gas's_wavenumbers_per_cm": [200, 220, 310, 340, 1500], "gas's_bonds_Å": [1.239], "nearest_contacts_Å": "O···O 2.37, O···O 2.40, O···Na 2.45, O···O 2.45, O···O 2.46, O···Na 2.51", "gas's_Bader_charge": -0.17, "gas's_share_of_its_free_spin": 0.93, "from_its_centre_to_the_untouched_film's_nearest_atom_Å": 2.02, "film's_largest_move_Å": "Na 0.59", "film's_strain_energy_eV": 0.6, "film's_bonds_changed": {"broken": {"Na–O": 1}, "made": {"Na–O": 1}}, "gas's_atoms_from_its_centre_Å": "O 0.06 -0.61 -0.11; O -0.06 0.61 0.11", "film's_atoms_within_4_Å_of_that_centre": "Na 1.89 0.69 -1.38; O -2.41 0.22 -0.51; O -0.47 -0.20 -2.42; O 0.85 -1.08 2.17; O 2.04 1.15 1.07; O -1.71 -0.22 1.99; Si 2.19 -0.36 1.53; Si -1.94 -0.60 -1.82; O 2.65 -1.45 0.37; Si -0.58 -0.98 2.83; Na -0.28 2.98 0.90; O 0.81 2.73 -1.31; Si -3.00 -0.17 0.98; O -1.94 -2.19 -1.47; Si 0.30 -0.60 -3.81; Na -2.99 2.46 -0.51"}}, "barrier_to_diffusion_eV": {"r²SCAN+rVV10": 1.8, "rev-vdW-DF2": 1.88, "PBE0-D3(BJ)": 1.9, "r²SCAN": 1.81}, "the_step_across_that_top_in_r²SCAN+rVV10": {"gas's_move_Å": 4.7, "film's_largest_move_Å": 1.0, "smallest_ring_found_that_the_gas_passes_through": "Na₂Si₄O₆", "larger_ring_found_around_the_gas_at_the_top": "Na₂Si₅O₇", "top_above_the_minima_on_its_two_sides,_at_the_relaxations'_settings_eV": [1.47, 0.2]}}}, "notes_on_the_results": {"doubts": ["The search in cell 1 stopped at its limit, so a lower path is more likely to have been missed there.", "In cell 2, r²SCAN+rVV10 confirmed no saddle at 1 of the path's tops, and slid well aside and below the proposal there, so the value may be too low.", "In cell 5, r²SCAN+rVV10 failed at 1 of the proposed tops, which the path then had to avoid, so it may be too high.", "The search in cell 5 stopped at its limit, so a lower path is more likely to have been missed there."]}, "run_times": ["r²SCAN+rVV10 relaxation and vibrations of the free gas, in VASP (2 atoms): 442 s on 16 vCPUs (AMD EPYC).", "single points in r²SCAN+rVV10, then rev-vdW-DF2, then r²SCAN, then PBE0-D3(BJ), in VASP, 16 runs (2 to 110 atoms): 340 to 3,961 s each on 16 vCPUs (AMD EPYC, Intel Xeon).", "r²SCAN+rVV10 relaxation of the film alone, in VASP, 13 runs (108 atoms): 309 to 1,765 s each on 16 vCPUs (AMD EPYC, Intel Xeon).", "the search for sites and paths with the learned potential PET-MAD-S 1.6, 5 runs (110 atoms): 3,926 to 9,411 s each on 16 vCPUs (AMD EPYC, Intel Xeon).", "r²SCAN+rVV10 relaxation of the gas at a site, in VASP, 15 runs (110 atoms): 757 to 2,533 s each on 16 vCPUs (AMD EPYC, Intel Xeon).", "r²SCAN+rVV10 search for the saddle at a top, in VASP, 31 runs (110 atoms): 891 to 6,855 s each on 16 vCPUs (AMD EPYC, Intel Xeon).", "r²SCAN+rVV10 relaxations from both sides of the highest top, in VASP, 5 runs (110 atoms): 3,451 to 7,561 s each on 16 vCPUs (AMD EPYC, Intel Xeon).", "single points in r²SCAN+rVV10, in VASP, 10 runs (108 atoms): 243 to 524 s each on 16 vCPUs (AMD EPYC, Intel Xeon).", "r²SCAN+rVV10 vibrations of the gas in the held film, in VASP, 10 runs (110 atoms): 1,322 to 3,363 s each on 16 vCPUs (AMD EPYC, Intel Xeon)."]}